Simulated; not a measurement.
{"formula": "WOCl4", "space_group": "I4", "property": "Seebeck coefficient against doping and temperature", "of": {"carriers": "holes"}, "method": {"name": "Boltzmann equation at a constant relaxation time, on r²SCAN's bands with spin–orbit coupling and without rVV10", "program": "The DFT code and BoltzTraP2 26.3.1", "known_error": "In our only tests with gaps over 1 eV in r²SCAN, on three oxides and TiCoSb, whose gaps reach 2.2 eV, it fell short of all 14 measured coefficients, typically by a third."}, "notes": ["BoltzTraP2 interpolated the bands from 65 k-points that symmetry leaves distinct, and misses further points near the edges by about 3 meV.", "Each mass is that of one parabolic band with as many holes and the same conductivity or Seebeck coefficient.", "The values without an axis are for grains of all orientations side by side.", "While one sign of carrier conducts, the coefficient depends on how the relaxation time changes with energy, and not on its length. The second set of values has scattering in proportion to the density of states, which in doped crystals missed measurements by more, nearly always falling short, and sometimes had the wrong sign.", "Doping only moves the Fermi level in the static crystal's bands, which is crude at 10²¹ per cm³. Phonon drag and polarons are left out, and whether the crystal can be so doped or so heated isn't calculated.", "The remaining notes are on the crystal's structure and ground state.", "The gap of a halide in r²SCAN+rVV10 is typically 25 to 35% too narrow, by our tests."], "caution": "Some of these results are doubtful; see the notes after them.", "structure": {"cell": {"a": 8.429, "c": 3.901}, "sites": [["W", "2a", 0, 0, 0], ["O", "2a", 0, 0, 0.4438], ["Cl", "8c", 0.0705, 0.7396, 0.9256]], "relaxed_in": "r²SCAN+rVV10", "starting_structure": "a measured one from the Crystallography Open Database"}, "values": {"net_doping_per_cm3": [1e+18, 1e+19, 1e+20, 1e+21], "seebeck_coefficient_microvolt_per_K": {"300 K": [805, 607, 409, 209], "600 K": [843, 644, 446, 246], "900 K": [894, 696, 498, 301]}, "seebeck_coefficient_with_scattering_by_density_of_states_microvolt_per_K": {"300 K": [771, 573, 375, 184], "600 K": [855, 657, 459, 264], "900 K": [916, 718, 520, 325]}, "seebeck_coefficient_by_axis_microvolt_per_K": {"a": {"300 K": [806, 607, 409, 209], "600 K": [842, 643, 445, 244], "900 K": [890, 692, 493, 297]}, "c": {"300 K": [804, 606, 407, 208], "600 K": [853, 655, 456, 258], "900 K": [925, 728, 530, 335]}}, "conductivity_over_relaxation_time_1e18_per_ohm_m_s": {"300 K": [0.0027, 0.027, 0.27, 2.6], "600 K": [0.0018, 0.018, 0.18, 1.7], "900 K": [0.0014, 0.015, 0.14, 1.4]}, "conductivity_over_relaxation_time_by_axis_1e18_per_ohm_m_s": {"a": {"300 K": [0.0037, 0.036, 0.36, 3.4], "600 K": [0.0024, 0.024, 0.23, 2.2], "900 K": [0.0019, 0.019, 0.19, 1.8]}, "c": {"300 K": [0.00089, 0.0089, 0.089, 0.84], "600 K": [0.00059, 0.0059, 0.058, 0.56], "900 K": [0.00053, 0.0053, 0.053, 0.52]}}, "fermi_level_below_the_valence_band_top_eV": {"300 K": [-0.19, -0.13, -0.07, -0.01], "600 K": [-0.43, -0.31, -0.19, -0.06], "900 K": [-0.67, -0.49, -0.32, -0.13]}, "conductivity_mass_in_electron_masses": {"300 K": [10, 10, 10, 11], "600 K": [16, 16, 16, 17], "900 K": [19, 19, 19, 20]}, "seebeck_mass_in_electron_masses": {"300 K": [11, 11, 11, 10], "600 K": [7.5, 7.5, 7.4, 7.1], "900 K": [7.4, 7.4, 7.4, 7.4]}, "highest_power_factor_over_relaxation_time_1e10_W_per_m_K2_s": {"300 K": 11, "600 K": 10, "900 K": 13}, "doping_at_that_power_factor_per_cm3": {"300 K": 1e+21, "600 K": 1e+21, "900 K": 1e+21}, "seebeck_coefficient_at_that_power_factor_microvolt_per_K": {"300 K": 209, "600 K": 246, "900 K": 301}, "gap_of_these_bands_eV": 2.08}, "ground_state": {"method": "r²SCAN+rVV10", "program": "dft", "energy_above_hull_meV_per_atom": 0, "magnetic_order": "none"}, "notes_on_the_results": {"notes": ["The holes are so heavy that they may hop rather than move in bands, which the calculation assumes.", "The bands have a gap of 2.08 eV, against a gap of 2.12 eV without spin–orbit coupling.", "Within 0.3 eV of their top, the valence bands have maxima at a point near k = (0.02, 0.67, 0) (one valley, in one spin–orbit branch), at the zone-boundary point k = (1, 0, 0) (one valley, in one spin–orbit branch, 0.01 eV lower), at Γ (one valley, in one spin–orbit branch, 0.10 eV lower), at Γ (one valley, 0.18 eV lower) and further off at other points. Here k is in the reciprocal axes of the conventional cell. Valleys with a barrier of under 15 meV between them count as one. Where the coupling parts the spins, a valley that is named for a point may lie beside it.", "The highest power factor is sought among the dopings of 10¹⁷ to 10²¹ per cm³ that give the coefficient the carriers' own sign, and leave the Fermi level within 0.5 eV of the gap. At 300, 600 and 900 K it is still rising at one of those limits.", "The remaining notes are on the crystal's structure and ground state.", "Learned potentials relaxed some other structures of this formula and put them higher, and DFT didn't calculate them, so one may still be lower."]}, "run_times": {"this_property": ["r²SCAN single point, 2 runs (6 atoms): 6 s (81 k-points) and 10 s (320 k-points) on 4 vCPUs (AMD EPYC).", "r²SCAN single point with band energies, 3 runs (6 atoms, 81 k-points): from 7 s (bands at 13 k-points) to 10 s (bands at 80 k-points) on 4 vCPUs (AMD EPYC), summing to 25 s.", "r²SCAN+SOC single point with band energies, 2 runs (6 atoms, 81 k-points): 8 s (bands at 50 k-points) and 8 s (bands at 55 k-points) on 16 vCPUs (AMD EPYC).", "BoltzTraP2, band interpolation and Boltzmann transport (6 atoms, 20 bands, 65 irreducible k-points): 7 s on 4 vCPUs (AMD EPYC).", "BoltzTraP2, band interpolation and search for valleys (6 atoms, 20 bands, 65 irreducible k-points): 4 s on 4 vCPUs (AMD EPYC).", "Together these used 7.7 vCPU-minutes."]}}